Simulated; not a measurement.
{"formula": "C10H12ClNO", "space_group": "P-1", "property": "electric field gradients and quadrupole couplings", "method": {"name": "r²SCAN+rVV10", "program": "dft", "known_error": "In our tests on 74 crystals, 83 quadrupole couplings of various elements lay typically 10% from the measured ones, and within 25% four times in five, though small ones can be far off."}, "notes": ["The gradients are for atoms at rest. Vzz is the tensor's principal value of largest size. A coupling is the size of eQVzz/h, for the isotope's tabulated quadrupole moment Q (Stone, IAEA, INDC(NDS)-0833, 2021). A site's number counts its element's sites in the structure's order.", "Our tests had no ²H, and no ¹⁴N in a molecule. Where water or a CH₃, NH₃ or NH₄ group turns, a measured coupling is an average, and can be far smaller.", "The remaining notes are on the crystal's structure and ground state.", "In a crystal of molecules, the gap in r²SCAN+rVV10 was typically 35 to 45% narrower than by G₀W₀ in our tests."], "values": {"sites": {"C1": {"Vzz_1e21_V_per_m2": 2.32, "asymmetry": 0.26}, "C2": {"Vzz_1e21_V_per_m2": 3.39, "asymmetry": 0.38}, "C3": {"Vzz_1e21_V_per_m2": -2.7, "asymmetry": 0.5}, "C4": {"Vzz_1e21_V_per_m2": 2.75, "asymmetry": 0.27}, "C5": {"Vzz_1e21_V_per_m2": 2.68, "asymmetry": 0.24}, "C6": {"Vzz_1e21_V_per_m2": 4.43, "asymmetry": 0.29}, "C7": {"Vzz_1e21_V_per_m2": 3.04, "asymmetry": 0.27}, "C8": {"Vzz_1e21_V_per_m2": 2.48, "asymmetry": 0.21}, "C9": {"Vzz_1e21_V_per_m2": 0.66, "asymmetry": 0.26}, "C10": {"Vzz_1e21_V_per_m2": 0.8, "asymmetry": 0.18}, "H1": {"Vzz_1e21_V_per_m2": 2.83, "asymmetry": 0.08, "isotope": "2H", "quadrupole_coupling_size_MHz": 0.196, "highest_NQR_line_MHz": 0.151}, "H2": {"Vzz_1e21_V_per_m2": 2.77, "asymmetry": 0.03, "isotope": "2H", "quadrupole_coupling_size_MHz": 0.191, "highest_NQR_line_MHz": 0.145}, "H3": {"Vzz_1e21_V_per_m2": 2.92, "asymmetry": 0.07, "isotope": "2H", "quadrupole_coupling_size_MHz": 0.202, "highest_NQR_line_MHz": 0.155}, "H4": {"Vzz_1e21_V_per_m2": 2.68, "asymmetry": 0.07, "isotope": "2H", "quadrupole_coupling_size_MHz": 0.185, "highest_NQR_line_MHz": 0.142}, "H5": {"Vzz_1e21_V_per_m2": 3.01, "asymmetry": 0.21, "isotope": "2H", "quadrupole_coupling_size_MHz": 0.208, "highest_NQR_line_MHz": 0.167}, "H6": {"Vzz_1e21_V_per_m2": 2.78, "asymmetry": 0.03, "isotope": "2H", "quadrupole_coupling_size_MHz": 0.192, "highest_NQR_line_MHz": 0.146}, "H7": {"Vzz_1e21_V_per_m2": 2.71, "asymmetry": 0.07, "isotope": "2H", "quadrupole_coupling_size_MHz": 0.187, "highest_NQR_line_MHz": 0.144}, "H8": {"Vzz_1e21_V_per_m2": 2.81, "asymmetry": 0.04, "isotope": "2H", "quadrupole_coupling_size_MHz": 0.195, "highest_NQR_line_MHz": 0.148}, "H9": {"Vzz_1e21_V_per_m2": 2.74, "asymmetry": 0.02, "isotope": "2H", "quadrupole_coupling_size_MHz": 0.189, "highest_NQR_line_MHz": 0.143}, "H10": {"Vzz_1e21_V_per_m2": 2.79, "asymmetry": 0.04, "isotope": "2H", "quadrupole_coupling_size_MHz": 0.193, "highest_NQR_line_MHz": 0.147}, "H11": {"Vzz_1e21_V_per_m2": 2.83, "asymmetry": 0.08, "isotope": "2H", "quadrupole_coupling_size_MHz": 0.195, "highest_NQR_line_MHz": 0.151}, "H12": {"Vzz_1e21_V_per_m2": 2.82, "asymmetry": 0.03, "isotope": "2H", "quadrupole_coupling_size_MHz": 0.195, "highest_NQR_line_MHz": 0.147}, "O": {"Vzz_1e21_V_per_m2": -14.6, "asymmetry": 0.36, "isotope": "17O", "quadrupole_coupling_size_MHz": 9.06, "highest_NQR_line_MHz": 2.65}, "N": {"Vzz_1e21_V_per_m2": -7.15, "asymmetry": 0.38, "isotope": "14N", "quadrupole_coupling_size_MHz": 3.53, "highest_NQR_line_MHz": 2.98}, "Cl": {"Vzz_1e21_V_per_m2": 36.7, "asymmetry": 0.01, "Vzz_axis": "towards a neighbouring C", "isotope": "35Cl", "quadrupole_coupling_size_MHz": 72.6, "highest_NQR_line_MHz": 36.3}}}, "structure": {"cell": {"a": 4.671, "b": 9.923, "c": 10.802, "alpha": 68.63, "beta": 87.86, "gamma": 80.13}, "sites": [["C", "2i", 0.0044, 0.0883, 0.1316], ["C", "2i", 0.0367, 0.6721, 0.5336], ["C", "2i", 0.0372, 0.9061, 0.3514], ["C", "2i", 0.142, 0.9541, 0.2222], ["C", "2i", 0.1997, 1.0107, 0.6132], ["C", "2i", 0.2317, 0.5453, 0.6367], ["C", "2i", 0.2324, 0.8264, 0.8346], ["C", "2i", 0.3342, 0.8788, 0.7056], ["C", "2i", 0.3719, 0.6805, 0.9317], ["C", "2i", 0.3923, 0.8633, 0.1831], ["H", "2i", 0.0847, 0.1268, 0.031], ["H", "2i", 0.2377, 0.597, 0.9424], ["H", "2i", 0.2735, 0.0495, 0.5122], ["H", "2i", 0.3272, 0.466, 0.5921], ["H", "2i", 0.3999, 0.7579, 0.4599], ["H", "2i", 0.3653, 0.7482, 0.2184], ["H", "2i", 0.4054, 0.5817, 0.6739], ["H", "2i", 0.4103, 0.9023, 0.0753], ["H", "2i", 0.4017, 0.1331, 0.7742], ["H", "2i", 0.5843, 0.6443, 0.8981], ["H", "2i", 0.5203, 0.8149, 0.6777], ["H", "2i", 0.5984, 0.3167, -0.0304], ["O", "2i", 0.2277, 0.3237, 0.4718], ["N", "2i", 0.1789, 0.7738, 0.4488], ["Cl", "2i", 0.028, 0.4509, 0.7742]], "relaxed_in": "r²SCAN+rVV10", "starting_structure": "a measured one from the Crystallography Open Database"}, "ground_state": {"method": "r²SCAN+rVV10", "program": "dft", "energy_above_hull_meV_per_atom": 180, "magnetic_order": "none"}, "notes_on_the_results": {"notes": ["By Löwdin's projections, Cl's p orbital along the axis of Vzz holds 1.27 electrons, and the two across it 1.96 each on average. These counts move charge from anions to cations, so they compare only between sites with like neighbours, and to about 0.03 electron. In our tests such counts followed large changes of a gradient, but not always those of about 10%.", "The remaining notes are on the crystal's structure and ground state.", "Its volume ends 10% smaller than in the measured structure from which it began. The calculation leaves out thermal and zero-point expansion."]}, "run_times": {"this_property": ["r²SCAN+rVV10 single point with electric field gradients (50 atoms, 96 k-points): 18 s on 16 vCPUs (AMD EPYC).", "r²SCAN+rVV10 single point (50 atoms, 96 k-points): 29 s on 16 vCPUs (AMD EPYC).", "Together these used 13 vCPU-minutes."]}}